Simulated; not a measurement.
{"material": "amorphous CaSnO₃ on 4H-SiC", "family": "amorphous insulators on GaN and silicon carbide", "design": {"channel": "4H-SiC", "host": "Sn", "guest": "Ca", "share": 0.5, "nitrogen": 0}, "what": "band alignment of amorphous CaSnO₃ on 4H-SiC(0001)", "method": "The line-up is the mean of 10 stacks in r²SCAN, and the insulator's edges are the median of 6 vibrating cells in dielectric-dependent PBE0. All were quenched with the learned potential PET-MAD. The channel's edges are HSE06's, with spin–orbit coupling. The code is our DFT code, but for the channel's lattice and spin–orbit shift and the permittivity, which are VASP's. The interfaces are abrupt, with no interlayer. A stack has a gap if r²SCAN gives it over 0.3 eV at its one k-point. The others are averaged in, and the barriers are unsound if they are the majority. The optical permittivity is from r²SCAN in VASP.", "check_against_measurements": {"summary": "Barriers for holes were compared with 18 photoemission values from three groups, mostly of simple oxides on GaN. A change of insulator within one group's values was 0.63 eV off, against 1.03 eV for predicting no change, but among the metal oxides alone it was hardly better than predicting no change. Barriers for electrons failed the same check (1.6 eV off, no better than no change), and oxynitrides, the interface's own dipole and the other properties are unchecked.", "properties": {"barrier for holes": {"bar": "missed, with an error in a change of 0.63 eV, where 0.5 was allowed and predicting no change gives 1.03", "least_change_taken_as_resolved": "0.65 eV"}}, "failed": {"barrier for electrons": "an error in a change of 1.63 eV, against a bar of 0.50 and 1.60 for predicting no change"}}, "known_limit": "Against 12 measured cases on GaN and SiC, ten of this method's conduction edges were within about 0.8 eV, as often high as low. MgO's was about 3 eV too low, and that of an oxide of Al and Ti 1.5 eV too high. So a change in the barrier for electrons between insulators was no better than predicting none.", "caveats": ["By our own rule, a cell is partly crystallised if its cations' strongest Bragg peak is over half a perfect crystal's. Glassy ones have 0.15 to 0.4 of it, and some lie between.", "The hybrid's gaps of these glasses can miss those of real films by about 2 eV either way. Silica's is 9.9 eV against a measured 8.9 (Afanas'ev and Stesmans, 2000), and MgO's barriers on GaN are 2.3 eV for holes and 0.1 for electrons, against a measured 1.2 and 2.8 (Supardan and colleagues, 2019)."], "percent_of_stacks_with_a_gap": 40.0, "channel_gap_ev": 3.137, "values": {"electron_barrier_ev": null, "hole_barrier_ev": null, "insulator_gap_ev": 4.168, "density_g_cm3": 4.657, "optical_permittivity": 3.509}, "standard_errors_of_sampling": {"electron_barrier_ev": 0.203, "hole_barrier_ev": 0.206, "insulator_gap_ev": 0.097, "density_g_cm3": 0.025, "optical_permittivity": 0.012}, "partly_crystallised_but_counted_with_the_rest": {"stacks": "1 of 10", "cells_of_the_glass": "0 of 6"}, "definitions": "The barrier for holes is the channel's valence edge less the insulator's, and that for electrons is the insulator's conduction edge less the channel's. By our own rule, the glass's valence edge passes over one filled level for every 20 anions, which in oxides usually puts it 0.2 to 0.7 eV under the highest, and with nitrogen can put it further. Its conduction edge passes over up to as many empty levels that are spread over fewer than ten atoms.", "notes_on_the_results": {"why_null": "Most of this design's stacks have no gap, so charge can cross their interfaces and pin the line-up. The mean barriers are left null, as are those of each stack with no gap."}, "run_times": ["r²SCAN and HSE06 on the channel's crystal in our DFT code (8 atoms): 8 s on 16 vCPUs (Intel Xeon).", "melt, quench and vibrations of the glass with PET-MAD, 6 runs (110 atoms): 1,600 to 2,189 s each on 4 vCPUs (AMD EPYC).", "r²SCAN relaxation of the glass in our DFT code, 6 runs (110 atoms): 118 to 710 s each on 16 vCPUs (AMD EPYC, Intel Xeon).", "levels of the glass in our DFT code, once with HSE06 and twice with dielectric-dependent PBE0, 6 runs (110 atoms): 323 to 599 s each on 16 vCPUs (AMD EPYC).", "melt and quench of the insulator on the channel with PET-MAD, 10 runs (285 atoms): 646 to 2,252 s each on 16 vCPUs (AMD EPYC, Intel Xeon).", "r²SCAN relaxation of the stack in our DFT code, 10 runs (381 atoms): 249 to 651 s each on 16 vCPUs (AMD EPYC, Intel Xeon)."]}